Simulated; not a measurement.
{"formula": "YPdAuSn", "space_group": "F-43m", "property": "Mössbauer parameters", "of": {"nucleus": "197Au"}, "method": {"name": "r²SCAN", "program": "dft", "known_error": "In our tests on ten salts, and no alloy, its splittings missed the measured ones by 0.4 mm/s on average, and by as much where they were small."}, "notes": ["The parameters are for atoms at rest. They are calculated with harder PAW data than usual. Velocities are for the γ ray of 77.3 keV.", "The line was fitted to shifts from −1.47 to +2.45 mm/s, so one outside that range may be further off.", "The values leave out spin–orbit coupling."], "structure": {"cell": {"a": 6.867}, "sites": [["Y", "4a", 0, 0, 0], ["Pd", "4c", 0.25, 0.25, 0.25], ["Au", "4d", 0.75, 0.75, 0.75], ["Sn", "4b", 0.5, 0.5, 0.5]], "relaxed_in": "r²SCAN", "starting_structure": "a calculated one from the Alexandria database"}, "values": {"sites": {"Au": {"isomer_shift_mm_per_s": null, "quadrupole_splitting_mm_per_s": 0}}}, "ground_state": {"method": "r²SCAN", "program": "dft", "energy_above_hull_meV_per_atom": 83, "magnetic_order": "none"}, "notes_on_the_results": {"notes": ["At Au the isomer shift comes out as +4.30 mm/s.", "By Löwdin's projections, Au's d orbitals hold 9.62 electrons. These counts move charge from anions to cations, so they compare only between sites with like neighbours, and to about 0.03 electron.", "The isomer shift is against a source in Pt, from the density at the nucleus by a straight line that is fitted to the measured shifts of 12 sites. It misses those by nearly a fifth of their range, so the shift isn't given as a value."]}, "run_times": {"this_property": ["r²SCAN single point with electric field gradients, 2 runs (4 atoms, 800 eV cutoff): 34 s (17×17×17 k-mesh) and 71 s (23×23×23 k-mesh) on 4 vCPUs (AMD EPYC).", "r²SCAN single point (4 atoms, 14×14×14 k-mesh): 11 s on 4 vCPUs (AMD EPYC).", "Together these used 7.7 vCPU-minutes."]}}